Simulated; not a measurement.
{"formula": "Sc2TeSe2", "space_group": "Immm", "property": "quasiparticle band gap", "method": {"name": "G₀W₀ from r²SCAN, without phonons or spin–orbit coupling, but for the values that name the coupling", "program": "dft", "known_error": "In our tests on 16 semiconductors with heavy atoms, none an oxide, G₀W₀ from r²SCAN missed the measured band gap by 0.2 eV on average without spin–orbit coupling, and by 0.13 with it."}, "notes": ["For the gap with spin–orbit coupling, each band edge is moved as the coupling moves it in r²SCAN.", "The DFT code gives the quasiparticle levels, and our own scripts extrapolate them in plane waves and k-points and interpolate them onto a denser mesh of k-points.", "Coordinates of k are in the reciprocal axes of the conventional cell."], "structure": {"cell": {"a": 3.96, "b": 5.354, "c": 12.522}, "sites": [["Sc", "4i", 0, 0, 0.1687], ["Te", "2b", 0, 0.5, 0.5], ["Se", "4j", 0.5, 0, 0.3142]], "relaxed_in": "r²SCAN+rVV10", "starting_structure": "a calculated one, made by putting other elements into a structure from the Materials Project or the Crystallography Open Database and relaxing it with the learned potential PET-OMat"}, "values": {"band_gap_eV": 1.77, "gap_type": "indirect", "valence_top_at": "Γ", "conduction_bottom_at": "near k = (0.31, 0, 1)", "least_direct_gap_eV": 2.4, "least_direct_gap_at": "near k = (0.36, 0, 1)", "numerical_error_eV": 0.07, "quasiparticle_weight_at_valence_top": 0.77, "quasiparticle_weight_at_conduction_bottom": 0.73, "gap_between_the_same_states_in_r²SCAN_eV": 0.91, "gap_between_the_same_states_with_bare_exchange_eV": 7.9, "band_gap_with_spin_orbit_eV": 1.62, "least_direct_gap_with_spin_orbit_eV": 2.33}, "ground_state": {"method": "r²SCAN+rVV10", "program": "dft", "energy_above_hull_meV_per_atom": 33, "band_gap_eV": 0.9, "band_gap_with_spin_orbit_eV": 0.75, "magnetic_order": "none"}, "notes_on_the_results": {"notes": ["G₀W₀ starts from r²SCAN without rVV10, whose gap on this structure is 0.91 eV.", "On 135 k-points, with the screening and the empty bands cut off at 100 eV, G₀W₀'s gap is an unconverged 1.71 eV. Extrapolating the mesh, from 72 and 135 points, changes that by +0.01 eV. Extrapolating the basis, by runs with harder PAW files and cutoffs of up to 260 eV on a coarser mesh, and by a remainder that is fitted to higher cutoffs in small cells, changes it by +0.05 eV. An edge lies between the mesh's points, where the correction is interpolated. The numerical error is about ±0.07 eV, mostly from the basis."]}, "run_times": {"this_property": ["G₀W₀@r²SCAN quasiparticle energies with their ground state, 5 runs (5 atoms): from 4 s (2×2×2 k-mesh, 336 bands, 100 eV screening cutoff) to 69 s (2×2×2 k-mesh, 1,299 bands, 260 eV screening cutoff) on 4 vCPUs, summing to 1.8 min.", "G₀W₀@r²SCAN quasiparticle energies with their ground state (5 atoms, 135 k-points, 336 bands, 100 eV screening cutoff): 17 s on 16 vCPUs (Intel Xeon).", "r²SCAN+rVV10 single point with band energies (5 atoms, 200 k-points, bands at 42 k-points): 6 s on 4 vCPUs (AMD EPYC).", "r²SCAN single point, 2 runs (5 atoms): 7 s (72 k-points) and 12 s (320 k-points) on 4 vCPUs (AMD EPYC).", "r²SCAN single point with band energies, 2 runs (5 atoms, 72 k-points): 8 s (bands at 28 k-points) and 10 s (bands at 78 k-points) on 4 vCPUs (AMD EPYC).", "r²SCAN+SOC single point with band energies (5 atoms, 72 k-points, with a search for the band edges over many further k-points): 17 s on 4 vCPUs (Intel Xeon 6975P-C).", "r²SCAN single point with band energies (5 atoms, 72 k-points, bands at 2 k-points): 8 s on 4 vCPUs (Intel Xeon Platinum 8488C).", "r²SCAN+rVV10 single point with band energies (5 atoms, 200 k-points, bands at 1 k-point): 9 s on 4 vCPUs (AMD EPYC).", "Together these used 17 vCPU-minutes."]}}